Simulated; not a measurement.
{"formula": "Gd4IrCd", "space_group": "F-43m", "property": "orbital make-up of the electronic states", "method": {"name": "r²SCAN, with Löwdin's projections of the states", "program": "our DFT code", "known_error": "In our tests on 61 crystals, our DFT code and VASP agreed within 0.05 eV on a centre and 1 point on a share nine times in ten, but another choice of orbitals often changes a share by 10 to 60% of itself, and typically moves a centre by 0.1 eV, or by 0.3 for an early metal's d and 0.7 for a metal's p."}, "notes": ["Our DFT code projects the states on free atoms' orbitals, made orthogonal by Löwdin's method, and our own script averages over energy, so counts and shares are approximate.", "A shell's centre is the mean energy of the middle 80% of its filled states, over all its element's atoms, and its marks are the means around their 10% and 90% points. Its count includes its share of the bonds, so a formally empty shell has one too.", "In our tests against measurement (in arXiv:1505.05245 and arXiv:2007.11150), r²SCAN put the d states of Zn and Cd 1.6 to 3.2 eV too high.", "r²SCAN puts Gd's filled 4f states about 3 eV too high, and its empty ones too low.", "Energies are from the Fermi level, and states are counted down to −12 eV, or −17 for Gd 5d and Cd 4d. A shell may have gaps between its marks, so its centre is a mean and needn't be a level. Weight in a distant band can pull a mark far out, and the centre too.", "Densities of states are of both spins, and are converged to about 5%, except beside narrow peaks and in dips. Those at the Fermi level are averaged over about 0.1 eV, so beside a steep edge they take in its tail.", "The rest of the states lies in shells that aren't named, such as most elements' outer s, or in no orbital, as between the atoms. Most metals' empty p shells aren't projected on, so their neighbours' counts and shares take in part of that weight.", "The d shell of Gd is wide enough to take in part of the neighbours' states, so its weight in the filled states and at the Fermi level can be too high.", "These states are calculated without spin–orbit coupling, which would split Gd 4f and Ir 5d.", "The remaining notes are on the crystal's structure and ground state.", "r²SCAN can choose the wrong magnetic order in a metal."], "caution": "The crystal's structure or ground state is in some doubt; see the notes after the results.", "values": {"filled_shells": {"Gd 5d": {"electrons_per_atom": 2.2, "centre_eV": -1.64, "lower_mark_eV": -3.7, "upper_mark_eV": -0.3}, "Gd 4f": {"electrons_per_atom": 7.0, "centre_eV": -5.39, "lower_mark_eV": -5.7, "upper_mark_eV": -5.1}, "Ir 5d": {"electrons_per_atom": 8.0, "centre_eV": -2.78, "lower_mark_eV": -3.4, "upper_mark_eV": -1.9}, "Cd 4d": {"electrons_per_atom": 9.9, "centre_eV": -8.83, "lower_mark_eV": -9.1, "upper_mark_eV": -8.5}}, "states_at_the_fermi_level_per_eV_per_atom": 0.52, "mean_states_per_eV_per_atom_in_ranges_from_the_fermi_level": {"−1.5 to 0 eV": 0.76, "−0.3 to 0 eV": 0.77, "0 to 0.3 eV": 0.57, "0 to 1.5 eV": 1.52}, "shares_at_the_fermi_level_percent": {"Gd 5d": 74, "Ir 5d": 4, "Gd 4f": 3, "the rest": 19}, "states_at_the_fermi_level_per_eV_per_atom_of_its_element": {"Gd 5d": 0.58, "Gd 4f": 0.02, "Ir 5d": 0.12, "Cd 4d": 0.01}}, "structure": {"cell": {"a": 13.733}, "sites": [["Gd", "16e", 0.098, 0.098, 0.098], ["Gd", "24f", 0.3115, 0, 0], ["Gd", "24g", 0.5594, 0.25, 0.25], ["Ir", "16e", 0.8911, 0.8911, 0.8911], ["Cd", "16e", 0.3295, 0.3295, 0.3295]], "relaxed_in": "r²SCAN", "starting_structure": "a calculated one from the Open Quantum Materials Database"}, "ground_state": {"method": "r²SCAN", "program": "our DFT code", "energy_above_hull_meV_per_atom": 0, "magnetic_order": "ferrimagnetic", "kind_of_order_is_decided_in_this_method": false}, "notes_on_the_results": {"notes": ["Within 1.5 eV of the Fermi level the density of states, per eV and atom and averaged over about 0.1 eV, is highest (6.84) at the upper end of that range. Within 1.5 eV of the Fermi level it is lowest (0.48) at +0.10 eV.", "The remaining notes are on the crystal's structure and ground state.", "The magnetic order is undecided, since the lowest states are too close to rank with confidence.", "In its magnetic order, a distortion strains the crystal by up to 0.7% and shifts atoms by up to 0.05 Å, which is averaged out in the structure that is given."]}, "run_times": {"this_property": ["Our DFT code, r²SCAN single point with density of states (24 atoms, 5×5×5 k-mesh, 9×9×9 k-mesh for the density of states, spin-polarised): 22 min on 16 vCPUs (AMD EPYC)."]}}